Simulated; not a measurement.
{"formula": "Ce2VCdAs2O2", "space_group": "P-4m2", "property": "electric field gradients and quadrupole couplings", "method": {"name": "r²SCAN", "program": "dft", "known_error": "In our tests on 74 crystals, none a known magnet or with a U, 83 quadrupole couplings lay typically 10% from the measured ones, but small ones can be far off, and in four salts with nearly degenerate d orbitals Fe's Mössbauer splittings were mostly 1.6 to 3 times too large."}, "notes": ["The gradients are for atoms at rest. Vzz is the tensor's principal value of largest size. A coupling is the size of eQVzz/h, for the isotope's tabulated quadrupole moment Q (Stone, IAEA, INDC(NDS)-0833, 2021). A site's number counts its element's sites in the structure's order.", "Spin–orbit coupling is left out, which can move the gradients at and beside Ce. In our tests it moved some heavy elements' by next to nothing, and Bi's in Bi₂Se₃ by over half.", "The gradients are those of the magnetic state, whose order, uneven filling of the orbitals or slight distortion can give a site a gradient or an asymmetry that the structure's symmetry forbids. Where it makes a site's atoms differ, the largest is given. An NQR line leaves out the hyperfine field of that order, which would split it.", "The remaining notes are on the crystal's structure and ground state.", "r²SCAN leaves the 4f electron of trivalent Ce at the Fermi level, which can make an insulator a metal. A partly filled 4f shell has several states in r²SCAN, and a calculation can end in one that is up to 0.1 eV per atom above the lowest.", "r²SCAN can give a metal moments that are too large, or that the real one lacks, and can choose the wrong order."], "caution": "Some of these results are doubtful; see the notes after them.", "values": {"sites": {"Ce": {"Vzz_1e21_V_per_m2": null}, "V": {"Vzz_1e21_V_per_m2": 0.97, "asymmetry": 0.21, "isotope": "51V", "quadrupole_coupling_size_MHz": 1.22, "highest_NQR_line_MHz": 0.26}, "Cd": {"Vzz_1e21_V_per_m2": 3.82, "asymmetry": 0.01}, "As": {"Vzz_1e21_V_per_m2": -6.08, "asymmetry": 0.66, "Vzz_axis": "at 35° to its shortest bond (to V)", "isotope": "75As", "quadrupole_coupling_size_MHz": 45.8, "highest_NQR_line_MHz": 24.5}, "O1": {"Vzz_1e21_V_per_m2": 0.08, "asymmetry": 0.18, "isotope": "17O", "quadrupole_coupling_size_MHz": 0.047, "highest_NQR_line_MHz": 0.014}, "O2": {"Vzz_1e21_V_per_m2": 0.17, "asymmetry": 0.08, "isotope": "17O", "quadrupole_coupling_size_MHz": 0.105, "highest_NQR_line_MHz": 0.031}}}, "structure": {"cell": {"a": 4.112, "c": 9.098}, "sites": [["Ce", "2g", 0, 0.5, 0.3712], ["V", "1a", 0, 0, 0], ["Cd", "1b", 0.5, 0.5, 0], ["As", "2g", 0, 0.5, 0.8147], ["O", "1c", 0.5, 0.5, 0.5], ["O", "1d", 0, 0, 0.5]], "relaxed_in": "r²SCAN", "starting_structure": "a calculated one from the Open Quantum Materials Database"}, "ground_state": {"method": "r²SCAN", "program": "dft", "energy_above_hull_meV_per_atom": 65, "magnetic_order": "ferromagnetic", "kind_of_order_is_decided_in_this_method": false}, "notes_on_the_results": {"notes": ["In 10²¹ V/m², Vzz comes out as +6.72 (asymmetry 0.09) at Ce. That isn't given as a value, since the f shell may be partly filled, and this calculation can't be relied on for which of its orbitals are filled.", "By Löwdin's projections, As's p orbital along the axis of Vzz holds 1.42 electrons, and the two across it 1.39 each on average. These counts move charge from anions to cations, so they compare only between sites with like neighbours, and to about 0.03 electron. In our tests an imbalance of under 0.2 electron followed the gradient poorly.", "At V, Cd, O1 and O2, a coarser mesh of k-points may change the gradient by up to a quarter, or by 0.04 × 10²¹ V/m² where it is small.", "The remaining notes are on the crystal's structure and ground state.", "The magnetic order is undecided, since the lowest states are too close to rank with confidence.", "In its magnetic order, a distortion strains the crystal by up to 0.2% and shifts atoms by up to 0.03 Å, which is averaged out in the structure that is given.", "The search for the ground state has two passes, and its times and messages cover both. That descent is used where it ends clearly lower. The competing phases had no such descent, so a magnetic one may have a lower state too, which would raise the crystal against it.", "The filling of the orbitals can lower the symmetry, and so split sites and k-points that would be equivalent. The space group, polarity and names of k-points here are those of the structure with any slight distortion averaged out. To within 0.01 Å, the relaxed atoms themselves have the space group C2."]}, "run_times": {"this_property": ["r²SCAN single point with electric field gradients (8 atoms, 2,700 k-points, spin-polarised): 28 min on 16 vCPUs (Intel Xeon).", "r²SCAN single point with electric field gradients (8 atoms, 1,210 k-points, spin-polarised): 37 min on 4 vCPUs (Intel Xeon).", "r²SCAN single point (8 atoms, 576 k-points, spin-polarised): 16 min on 4 vCPUs (Intel Xeon).", "Together these used 11 vCPU-hours."]}}